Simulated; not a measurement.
{"formula": "V3Sn", "space_group": "Pm-3n", "property": "relaxed structure and ground state", "method": {"name": "revPBE+D3", "program": "dft", "in_general": "The crystal is relaxed with density functional theory in a plane-wave PAW code, using revPBE+D3, with spin. That is revPBE, a GGA functional, with the D3(BJ) correction for dispersion forces. DFT starts from a learned potential's guess (PET-MAD or PET-OMat) where that lies near the starting structure, and from the starting structure too where the guess goes far. A few collinear magnetic orders are tried wherever a moment survives, and the relaxation keeps the starting symmetry unless such an order lowers it. All this is at 0 K, for perfectly ordered crystals, without zero-point energy, spin–orbit coupling or a Hubbard U."}, "structure": {"cell": {"a": 4.861}, "sites": [["V", "6c", 0.25, 0, 0.5], ["Sn", "2a", 0, 0, 0]], "relaxed_in": "revPBE+D3", "starting_structure": "a measured one from the Crystallography Open Database", "before_relaxation": {"space_group": "Pm-3n", "cell": {"a": 4.97}, "sites": [["V", "6c", 0.25, 0, 0.5], ["Sn", "2a", 0, 0, 0]]}}, "values": {"volume_Å3_per_atom": 14.36, "density_g_per_cm3": 7.85, "formation_energy_eV_per_atom": -0.097, "band_gap_eV": 0.0, "magnetic_order": "none"}, "measured": ["Measured at an unlisted temperature: a = 4.970 Å (Kanematsu, Transactions of the Japan Institute of Metals, 1986; COD 1540204). The relaxed volume is 6.4% smaller."], "notes_on_the_results": {"notes": ["Relaxed V₃Sn: space group Pm-3n, 8 atoms in the primitive cell, 14.36 Å³ per atom, 7.85 g/cm³", "Neighbours: V has 10 V (2 at 2.43 and 8 at 2.98 Å) and 4 Sn at 2.72 Å. Sn has 12 V at 2.72 Å [icosahedron].", "Formation energy: −0.097 eV per atom, from bcc V (space group Im-3m) and white Sn (space group I4_1/amd; revPBE+D3 puts this form 96 meV per atom lower than grey Sn).", "Magnetism: no moments. No lower state came from starting with parallel or opposed spins. The first, coarse run had moments, which died in the relaxation.", "Band gap (revPBE+D3): none, so it is a metal. The density of states at the Fermi level, averaged over about 0.1 eV, is 1.71 per eV per atom."]}, "run_times": {"this_calculation": ["revPBE+D3 single point, 12 runs: from 4 s (8 atoms, 250 k-points, light settings) to 51 s (16 atoms, 250 k-points, spin-polarised, light settings) on 4 vCPUs (AMD EPYC), summing to 2.6 min.", "revPBE+D3 single point (16 atoms, 250 k-points, spin-polarised, light settings): 8 s on 16 vCPUs (Intel Xeon).", "revPBE+D3 relaxation, 2 runs (8 atoms, 500 k-points, spin-polarised, 5 steps): 9 to 17 s each on 4 vCPUs (AMD EPYC).", "revPBE+D3 single point with band energies, 2 runs (8 atoms, 500 k-points, bands at 85 k-points): 12 to 14 s each on 4 vCPUs (AMD EPYC).", "s-dftd3, D3 dispersion energies at several volumes (8 atoms): 1 s on 4 vCPUs (AMD EPYC).", "Together these used 16 vCPU-minutes."]}}